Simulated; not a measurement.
{"formula": "RbNbO(AsO4)Cl", "space_group": "P4/nmm", "property": "band gap under pressure", "method": {"name": "r²SCAN, from cells of slightly less and more volume with the shape and atoms relaxed, at 0 K", "program": "dft", "known_error": "In our tests of r²SCAN on nine mostly stiff crystals without moments, the gap's dE/d ln V was on average 1.0 eV from the measured one and its dE/dP 7 meV per GPa, though a soft crystal's error per GPa can be many times that."}, "notes": ["The remaining notes are on the crystal's structure and ground state.", "In a wide-gap oxide of Ti, V, Nb, Ta, Mo or W, the gap in r²SCAN is typically 0 to 15% below the measured edge of absorption, by our tests."], "caution": "Some of these results are doubtful; see the notes after them.", "structure": {"origin_choice": 2, "cell": {"a": 6.685, "c": 7.773}, "sites": [["Rb", "2a", 0.75, 0.25, 0], ["Nb", "2c", 0.25, 0.25, 0.4003], ["As", "2b", 0.75, 0.25, 0.5], ["O", "2c", 0.25, 0.25, 0.6199], ["O", "8i", 0.25, 0.5523, 0.3658], ["Cl", "2c", 0.25, 0.25, 0.0556]], "relaxed_in": "r²SCAN", "starting_structure": "a calculated one from the Materials Project"}, "values": {"gap_slope_with_pressure_meV_per_GPa": -104, "gap_slope_with_log_volume_eV": 3.24, "least_direct_gap_slope_with_log_volume_eV": 3.41, "hydrostatic_bulk_modulus_GPa": 31.0}, "ground_state": {"method": "r²SCAN", "program": "dft", "energy_above_hull_meV_per_atom": 10, "band_gap_eV": 3.75, "magnetic_order": "none"}, "notes_on_the_results": {"notes": ["With 2% less and more volume (steps of 0.02 in ln V), and the shape and atoms relaxed, the pressure changes by +0.69 and −0.55 GPa, which is a bulk modulus of 31.0 GPa. Each 1% of volume changes a by 0.12% and c by 0.76%.", "The r²SCAN gap changes by −68 meV when squeezed and by +61 meV when stretched, so dE/d ln V is 3.24 eV and dE/dP is −104.4 meV per GPa.", "The least direct gap changes by −71 meV when squeezed and by +65 meV when stretched, so its dE/d ln V is 3.41 eV and its dE/dP is −109.9 meV per GPa.", "Its elastic constants didn't settle whether the structure is mechanically stable, and these results are for it with its symmetry kept."]}, "run_times": {"this_property": ["r²SCAN relaxation in a fixed cell, 5 runs (18 atoms, 108 k-points): from 12 s (2 steps) to 18 s (5 steps) on 16 vCPUs (AMD EPYC), summing to 75 s.", "r²SCAN single point with band energies, 2 runs (18 atoms, 36 k-points, bands at 32 k-points): 18 to 19 s each on 4 vCPUs (AMD EPYC).", "r²SCAN single point with band energies (18 atoms, 36 k-points, bands at 32 k-points): 8 s on 16 vCPUs (AMD EPYC).", "Together these used 25 vCPU-minutes."]}}